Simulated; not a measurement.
{"series": "Ions by the loss of NiPr2 from SiClₙ(NiPr2), in the gas", "what_changes": "the number of Cl ligands, n", "about": "These values are gathered from the members' own records, and the series may have further members that aren't given here. A pair of members is compared in the methods that have both. The methods disagree on it if two put it in opposite orders, each by more than any stated margin, and it's otherwise too close to tell if one is within that margin. Signs are counted likewise. A percentage is null where the mean size is within the margin. Agreement between methods doesn't show that they're right.", "quantities": [{"quantity": "the threshold at 0 K of dissociative attachment, with the electron on what is lost, in eV", "methods_and_checks": ["A threshold is the least energy that an electron has to bring for the parts at rest, with no barrier or resonance calculated, and a negative one means that the step gives out energy. Single points in PySCF, in a triple-zeta basis with diffuse functions (quadruple zeta for CCSD(T)), on ωB97X-D3(BJ) structures, with a shared spin–orbit shift and, unless the value is vertical, zero-point energy. A member may never have been made. Each ion has the lowest form that any start reached. Other isomers weren't searched for, and may lie lower. Thresholds of attachment aren't checked against measurements."], "members": [{"member": "e⁻ + Si(NiPr2) → Si + NiPr2⁻", "ωB97M-V": 3.14, "PBE0-D3(BJ)": 3.19, "r²SCAN-D4": 3.08, "B2GP-PLYP-D3(BJ)": 3.15, "CCSD(T)": 3.06}, {"member": "e⁻ + SiCl2(NiPr2) → SiCl2 + NiPr2⁻", "ωB97M-V": 1.3, "PBE0-D3(BJ)": 1.62, "r²SCAN-D4": 1.57, "B2GP-PLYP-D3(BJ)": 1.53}, {"member": "e⁻ + SiCl3(NiPr2) → SiCl3 + NiPr2⁻", "ωB97M-V": 3.45, "PBE0-D3(BJ)": 3.27, "r²SCAN-D4": 3.04, "B2GP-PLYP-D3(BJ)": 3.39}], "agreement": {"margin": 0.05, "all methods": {"on_each_member's_sign": {"agree": 3, "disagree": 0}, "on_each_pair's_order": {"agree": 2, "disagree": 0, "too_close_to_tell": 1}}, "PBE0-D3(BJ) against ωB97M-V": {"on_each_member's_sign": {"agree": 3, "disagree": 0}, "on_each_pair's_order": {"agree": 3, "disagree": 0}, "mean_difference": 0.0633, "mean_absolute_difference_as_percent_of_the_mean_size": 7.0, "mean_absolute_difference_in_changes_between_members_as_percent_of_their_mean_size": 23.3}, "r²SCAN-D4 against ωB97M-V": {"on_each_member's_sign": {"agree": 3, "disagree": 0}, "on_each_pair's_order": {"agree": 2, "disagree": 0, "too_close_to_tell": 1}, "mean_difference": -0.0667, "mean_absolute_difference_as_percent_of_the_mean_size": 9.4, "mean_absolute_difference_in_changes_between_members_as_percent_of_their_mean_size": 31.6}, "B2GP-PLYP-D3(BJ) against ωB97M-V": {"on_each_member's_sign": {"agree": 3, "disagree": 0}, "on_each_pair's_order": {"agree": 3, "disagree": 0}, "mean_difference": 0.06, "mean_absolute_difference_as_percent_of_the_mean_size": 3.8, "mean_absolute_difference_in_changes_between_members_as_percent_of_their_mean_size": 13.5}}}, {"quantity": "the threshold at 0 K of dissociative ionisation, in eV", "methods_and_checks": ["A threshold is the least energy that an electron has to bring for the parts at rest, with no barrier or resonance calculated, and a negative one means that the step gives out energy. Single points in PySCF, in a triple-zeta basis with diffuse functions (quadruple zeta for CCSD(T)), on ωB97X-D3(BJ) structures, with a shared spin–orbit shift and, unless the value is vertical, zero-point energy. A member may never have been made. Each ion has the lowest form that any start reached. Other isomers weren't searched for, and may lie lower. The check that follows covers only the members that are marked as within it. On 16 measured thresholds of dissociative ionisation (of halomethanes, three hydrides and three carbonyls), ωB97M-V is off by a mean of 0.25 eV (2.1%), which passes the limit of 3% that was set beforehand, as do its trends."], "members": [{"member": "e⁻ + Si(NiPr2) → Si⁺ + NiPr2 + 2 e⁻", "ωB97M-V": 11.78, "PBE0-D3(BJ)": 12.01, "r²SCAN-D4": 12.02, "B2GP-PLYP-D3(BJ)": 11.89, "CCSD(T)": 12.0}, {"member": "e⁻ + SiCl2(NiPr2) → SiCl2⁺ + NiPr2 + 2 e⁻", "ωB97M-V": 11.67, "PBE0-D3(BJ)": 11.71, "r²SCAN-D4": 11.55, "B2GP-PLYP-D3(BJ)": 11.77}, {"member": "e⁻ + SiCl3(NiPr2) → SiCl3⁺ + NiPr2 + 2 e⁻", "ωB97M-V": 11.94, "PBE0-D3(BJ)": 11.85, "r²SCAN-D4": 11.68, "B2GP-PLYP-D3(BJ)": 11.96}], "agreement": {"margin": 0.05, "all methods": {"on_each_member's_sign": {"agree": 3, "disagree": 0}, "on_each_pair's_order": {"agree": 2, "disagree": 1}}, "PBE0-D3(BJ) against ωB97M-V": {"on_each_member's_sign": {"agree": 3, "disagree": 0}, "on_each_pair's_order": {"agree": 2, "disagree": 1}, "mean_difference": 0.06, "mean_absolute_difference_as_percent_of_the_mean_size": 1.0, "mean_absolute_difference_in_changes_between_members_as_percent_of_their_mean_size": 118.5}, "r²SCAN-D4 against ωB97M-V": {"on_each_member's_sign": {"agree": 3, "disagree": 0}, "on_each_pair's_order": {"agree": 2, "disagree": 1}, "mean_difference": -0.0467, "mean_absolute_difference_as_percent_of_the_mean_size": 1.8, "mean_absolute_difference_in_changes_between_members_as_percent_of_their_mean_size": 185.2}, "B2GP-PLYP-D3(BJ) against ωB97M-V": {"on_each_member's_sign": {"agree": 3, "disagree": 0}, "on_each_pair's_order": {"agree": 3, "disagree": 0}, "mean_difference": 0.0767, "mean_absolute_difference_as_percent_of_the_mean_size": 0.6, "mean_absolute_difference_in_changes_between_members_as_percent_of_their_mean_size": 33.3}}}, {"quantity": "the threshold at 0 K of dissociative attachment, with the electron on what remains, in eV", "methods_and_checks": ["A threshold is the least energy that an electron has to bring for the parts at rest, with no barrier or resonance calculated, and a negative one means that the step gives out energy. Single points in PySCF, in a triple-zeta basis with diffuse functions (quadruple zeta for CCSD(T)), on ωB97X-D3(BJ) structures, with a shared spin–orbit shift and, unless the value is vertical, zero-point energy. A member may never have been made. Each ion has the lowest form that any start reached. Other isomers weren't searched for, and may lie lower. Thresholds of attachment aren't checked against measurements."], "members": [{"member": "e⁻ + Si(NiPr2) → Si⁻ + NiPr2", "ωB97M-V": 2.6, "PBE0-D3(BJ)": 2.38, "r²SCAN-D4": 2.21, "B2GP-PLYP-D3(BJ)": 2.63, "CCSD(T)": 2.48}, {"member": "e⁻ + SiCl2(NiPr2) → SiCl2⁻ + NiPr2", "ωB97M-V": 0.96, "PBE0-D3(BJ)": 0.95, "r²SCAN-D4": 0.88, "B2GP-PLYP-D3(BJ)": 1.1}, {"member": "e⁻ + SiCl3(NiPr2) → SiCl3⁻ + NiPr2", "ωB97M-V": 1.16, "PBE0-D3(BJ)": 1.11, "r²SCAN-D4": 1.01, "B2GP-PLYP-D3(BJ)": 1.28}], "agreement": {"margin": 0.05, "all methods": {"on_each_member's_sign": {"agree": 3, "disagree": 0}, "on_each_pair's_order": {"agree": 3, "disagree": 0}}, "PBE0-D3(BJ) against ωB97M-V": {"on_each_member's_sign": {"agree": 3, "disagree": 0}, "on_each_pair's_order": {"agree": 3, "disagree": 0}, "mean_difference": -0.0933, "mean_absolute_difference_as_percent_of_the_mean_size": 5.9, "mean_absolute_difference_in_changes_between_members_as_percent_of_their_mean_size": 12.8}, "r²SCAN-D4 against ωB97M-V": {"on_each_member's_sign": {"agree": 3, "disagree": 0}, "on_each_pair's_order": {"agree": 3, "disagree": 0}, "mean_difference": -0.207, "mean_absolute_difference_as_percent_of_the_mean_size": 13.1, "mean_absolute_difference_in_changes_between_members_as_percent_of_their_mean_size": 18.9}, "B2GP-PLYP-D3(BJ) against ωB97M-V": {"on_each_member's_sign": {"agree": 3, "disagree": 0}, "on_each_pair's_order": {"agree": 3, "disagree": 0}, "mean_difference": 0.0967, "mean_absolute_difference_as_percent_of_the_mean_size": 6.1, "mean_absolute_difference_in_changes_between_members_as_percent_of_their_mean_size": 6.7}}}]}